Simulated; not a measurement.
{"formula": "KAgSO4", "space_group": "P6_3", "property": "band gap", "method": {"name": "HSE06, without phonons or spin–orbit coupling, but for the values that name the coupling", "program": "dft", "known_error": "In our tests on crystals other than halides to which it gave 4 to 6 eV, HSE06 missed 14 measured band gaps by 0.4 eV on average, nearly always too narrow, and 28 edges of absorption by as much, either way."}, "structure": {"cell": {"a": 5.429, "c": 8.871}, "sites": [["K", "2a", 0, 0, 0], ["Ag", "2b", "1/3", "2/3", 0.2646], ["S", "2b", "1/3", "2/3", 0.7022], ["O", "2b", "1/3", "2/3", 0.5361], ["O", "6c", 0.115, 0.7338, 0.7586]], "relaxed_in": "r²SCAN", "starting_structure": "a calculated one from the Open Quantum Materials Database"}, "values": {"band_gap_eV": 4.42, "gap_type": "indirect", "valence_top_at": "M", "conduction_bottom_at": "Γ", "least_direct_gap_eV": 4.91, "least_direct_gap_at": "Γ", "band_gap_with_spin_orbit_eV": 4.38}, "ground_state": {"method": "r²SCAN", "program": "dft", "energy_above_hull_meV_per_atom": 29, "band_gap_eV": 3.11, "magnetic_order": "none"}, "notes_on_the_results": {"notes": ["The gap with spin–orbit coupling is HSE06's, less the 0.04 eV that the coupling takes from the gap in r²SCAN on this structure."]}, "run_times": {"this_property": ["HSE06 single point with band energies (14 atoms, 48 k-points, bands at 3 k-points): 26 s on 16 vCPUs (Intel Xeon).", "r²SCAN+SOC single point with band energies (14 atoms, 75 k-points, with a search for the band edges over many further k-points): 48 s on 16 vCPUs (Intel Xeon).", "Together these used 20 vCPU-minutes.", "Of these, the runs added for a study of the band edges with spin–orbit coupling (methods run: r²SCAN+SOC) used 13 vCPU-minutes.", "A calculation may also rest on runs that weren't added for it."]}}